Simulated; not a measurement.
{"material": "BiAl₀.₇₅Sc₀.₂₅O₃/LaAl₀.₂₅Sc₀.₇₅O₃ on SrTiO₃(001)", "family": "junctions of perovskite oxides", "design": {"substrate": "SrTiO3", "face": "001", "first": "BiAl0.75Sc0.25O3", "second": "LaAl0.25Sc0.75O3"}, "junction": "BiAl₀.₇₅Sc₀.₂₅O₃/LaAl₀.₂₅Sc₀.₇₅O₃ on SrTiO₃(001)", "structure": "perovskite", "substrate": "SrTiO₃", "face": "(001)", "method": {"program": "dft", "version": "0.2.0 for most permittivities and relaxations of superlattices", "settings": "PAW at 520 eV. Each layer is relaxed in r²SCAN as a strained bulk crystal. Its band edges are those of a dielectric-dependent hybrid, which is PBE0 with its share of exact exchange set once to the inverse of the layer's electronic permittivity in r²SCAN. r²SCAN adds the shifts from a finer k-mesh and from spin–orbit coupling. The potentials at the atoms of an r²SCAN superlattice line up the two layers, whose middles are held while the interfaces relax, and the barriers are the mean of its two interfaces'."}, "check_against_measurements": {"summary": "The barrier for holes was compared with five measured junctions (Schafranek et al., 2011; Treske et al., 2015; Baniecki et al., 2017; Kim et al., 2019; Hoffmann et al., 2026), which are too few for a verdict. Two of the five are photoemission values that their authors think 0.3 and 0.4 eV too small, and two more junctions were left out since laboratories disagree. Its mean error was 0.58 eV in a value, more than the measured values' mean size of 0.34 eV, and 0.43 eV in a change between two junctions, which beats predicting no change (0.73 eV) only through one of the five. Two barriers calculated as 1.1 eV were measured as 0.16 and 0.30 eV, and one calculated as −0.54 eV as 0.15 eV. HSE06, which hadn't been chosen beforehand, did better on the same five, with 0.37 eV in a value and 0.16 eV in a change. The barrier for electrons did worse than predicting no change, with a mean error of 1.2 eV on six junctions, whose values were derived from valence offsets and gaps, or from tunnelling fits that their authors call underestimates (Kim et al., 2017 and 2019; Cho et al., 2021). Alloys and the gaps are unchecked.", "properties": {"barrier for holes": {"bar": "missed, with too few cases, an error in a change of 0.43 eV, against a bar of 0.35 and 0.73 for predicting no change, and an error in a value of 0.58 eV, against a bar of 0.17", "least_change_taken_as_resolved": "0.75 eV"}}, "failed": {"barrier for electrons": "an error in a change of 0.83 eV, against a bar of 0.13 and 0.27 for predicting no change"}}, "warnings": "An alloy is one small ordered cell, the interfaces are undoped, and the atoms don't vibrate. Whether a layer could be grown, or would relax its strain, separate or take another structure, is untested. Each bulk layer keeps a centre of inversion, so a ferroelectric is calculated unpolarised. The superlattice's free planes can polarise. In five junctions with a titanate, barring their moves in the plane changed the r²SCAN line-up by up to 0.05 eV. Relaxed in the DFT code's r²SCAN, eleven alloys' lattice constants lay from 0.1% below to 0.8% above the interpolated ones, so an alloy's strains can be out by that much. Two B cations in equal amounts are in rock-salt order, whose gap may be far from a random alloy's. The layers share an AO plane at one interface and a BO₂ plane at the other, and the barriers are the mean of the two. Those planes leave no charge even where the cations' valences differ, so any electron gas is left out.", "definitions": "The barrier for electrons is the second layer's conduction edge less the first's, and that for holes is the first's valence edge less the second's. Of the four methods, the last is the result, and the only one that the check against measurements speaks of. The substrate only sets the lattice in the plane. Strain is positive under tension, against a lattice that in an alloy is interpolated linearly between calculated ones.", "barriers_from_the_first_layer_into_the_second_eV": {"r²SCAN": {"electrons": 1.274, "holes": 0.609}, "HSE06": {"electrons": 1.792, "holes": 0.78}, "dielectric-dependent hybrid": {"electrons": 1.875, "holes": 1.014}, "that hybrid with spin–orbit coupling": {"electrons": 2.43, "holes": 0.967}}, "calculated_alignment": "straddling (type I)", "layers": [{"material": "BiAl₀.₇₅Sc₀.₂₅O₃", "is_an_ordered_model_of_an_alloy": true, "strains_along_the_cell_vectors_in_the_plane_percent": [1.6, 1.6], "principal_strains_in_the_plane_percent": [1.6, 1.6], "strain_along_the_growth_percent": -1.06, "mean_bonds_A": {"Al–O": 1.948, "Sc–O": 2.091}, "mean_B_O_B_angles_degrees": {"in the plane": 155.3, "across the plane": 154.2}, "electronic_permittivity_r2scan": 6.08, "share_of_exact_exchange": 0.165, "orbitals_of_the_edges_r2scan": {"valence": {"O 2s": 0.007, "O 2p": 0.843, "Bi 6s": 0.127, "Bi 6p": 0.011}, "conduction": {"O 2s": 0.127, "O 2p": 0.156, "Sc 3d": 0.032, "Bi 6p": 0.675}}, "gap_eV": {"r²SCAN": 2.689, "HSE06": 3.3, "dielectric-dependent hybrid": 3.399, "that hybrid with spin–orbit coupling": 2.89}, "structure_before_relaxing_A": {"symbols": ["O", "O", "O", "O", "O", "O", "O", "O", "O", "O", "O", "O", "Al", "Al", "Al", "Sc", "Bi", "Bi", "Bi", "Bi"], "cell": [[5.524, 0.0, 0.0], [0.0, 5.524, 0.0], [0.0, 0.0, 7.61512]], "positions": [[1.2429, 1.5191, -0.190405], [4.0049, 1.2429, 0.190405], [1.5191, 4.2811, -0.190405], [4.2811, 4.0049, 0.190405], [0.276161, 0.0, 1.90378], [2.485839, 2.762, 1.90378], [1.2429, 1.5191, 3.997965], [4.0049, 1.2429, 3.617155], [1.5191, 4.2811, 3.997965], [4.2811, 4.0049, 3.617155], [-0.276161, 0.0, 5.71134], [3.038161, 2.762, 5.71134], [0.0, 0.0, 0.0], [2.762, 2.762, 0.0], [0.0, 0.0, 3.80756], [2.762, 2.762, 3.80756], [2.762, 0.0, 1.90378], [0.0, 2.762, 1.90378], [2.762, 0.0, 5.71134], [0.0, 2.762, 5.71134]]}, "structure_after_relaxing_A": {"symbols": ["O", "O", "O", "O", "O", "O", "O", "O", "O", "O", "O", "O", "Al", "Al", "Al", "Sc", "Bi", "Bi", "Bi", "Bi"], "cell": [[5.524, 0.0, 0.0], [0.0, 5.524, 0.0], [0.025897, -0.000996, 7.606394]], "positions": [[1.264294, 1.500495, 7.280048], [3.967387, 1.197908, 0.307893], [1.58251, 4.325096, 7.298501], [4.285603, 4.022509, 0.326346], [0.421369, 0.134042, 1.866537], [2.339793, 2.831557, 1.791315], [1.04414, 1.587895, 4.043979], [4.000267, 1.08059, 3.455588], [1.54963, 4.442414, 4.150806], [4.505757, 3.935109, 3.562416], [5.128528, -0.135038, 5.739857], [3.210104, 2.691447, 5.815079], [-0.0, -0.0, 0.0], [2.762, 2.762, -0.0], [0.012948, -0.000498, 3.803197], [2.774948, 2.761502, 3.803197], [2.875348, -0.177652, 1.810418], [0.032385, 2.456951, 1.920609], [2.674549, 0.176656, 5.795976], [-0.006488, 3.066053, 5.685785]]}}, {"material": "LaAl₀.₂₅Sc₀.₇₅O₃", "is_an_ordered_model_of_an_alloy": true, "strains_along_the_cell_vectors_in_the_plane_percent": [-2.06, -2.06], "principal_strains_in_the_plane_percent": [-2.06, -2.06], "strain_along_the_growth_percent": 2.03, "mean_bonds_A": {"Al–O": 1.935, "Sc–O": 2.071}, "mean_B_O_B_angles_degrees": {"in the plane": 152.2, "across the plane": 155.3}, "electronic_permittivity_r2scan": 4.61, "share_of_exact_exchange": 0.217, "orbitals_of_the_edges_r2scan": {"valence": {"O 2p": 0.97, "Sc 3p": 0.005, "La 5p": 0.009, "La 5d": 0.01, "La 4f": 0.006}, "conduction": {"O 2p": 0.04, "Sc 3d": 0.551, "La 5d": 0.166, "La 4f": 0.24}}, "gap_eV": {"r²SCAN": 4.573, "HSE06": 5.872, "dielectric-dependent hybrid": 6.288, "that hybrid with spin–orbit coupling": 6.288}, "structure_before_relaxing_A": {"symbols": ["O", "O", "O", "O", "O", "O", "O", "O", "O", "O", "O", "O", "Al", "Sc", "Sc", "Sc", "La", "La", "La", "La"], "cell": [[5.524, 0.0, 0.0], [0.0, 5.524, 0.0], [0.0, 0.0, 8.077089]], "positions": [[1.2429, 1.5191, -0.201906], [4.0049, 1.2429, 0.201906], [1.5191, 4.2811, -0.201906], [4.2811, 4.0049, 0.201906], [0.276229, 0.0, 2.019272], [2.485771, 2.762, 2.019272], [1.2429, 1.5191, 4.24045], [4.0049, 1.2429, 3.836638], [1.5191, 4.2811, 4.24045], [4.2811, 4.0049, 3.836638], [-0.276229, 0.0, 6.057817], [3.038229, 2.762, 6.057817], [0.0, 0.0, 0.0], [2.762, 2.762, 0.0], [0.0, 0.0, 4.038544], [2.762, 2.762, 4.038544], [2.762, 0.0, 2.019272], [0.0, 2.762, 2.019272], [2.762, 0.0, 6.057817], [0.0, 2.762, 6.057817]]}, "structure_after_relaxing_A": {"symbols": ["O", "O", "O", "O", "O", "O", "O", "O", "O", "O", "O", "O", "Al", "Sc", "Sc", "Sc", "La", "La", "La", "La"], "cell": [[5.524, 0.0, 0.0], [0.0, 5.524, 0.0], [0.032556, 0.026414, 8.139191]], "positions": [[1.194617, 1.503648, 7.813342], [4.063077, 1.171045, 0.327018], [1.49348, 4.379369, 7.812172], [4.361939, 4.046766, 0.325849], [0.443885, 0.093192, 1.944661], [2.332734, 2.862204, 2.022139], [1.086964, 1.703028, 4.439573], [3.851576, 1.081355, 3.68988], [1.704981, 4.469059, 4.449311], [4.469593, 3.847386, 3.699618], [5.112671, -0.066778, 6.19453], [3.223822, 2.68821, 6.117051], [-0.0, -0.0, -0.0], [2.762, 2.762, -0.0], [0.016278, 0.013207, 4.069595], [2.778278, 2.775207, 4.069595], [2.816431, -0.147426, 1.981246], [-0.031949, 2.597366, 1.976194], [2.740126, 0.17384, 6.157945], [0.064505, 2.953048, 6.162997]]}}], "superlattice": {"thicknesses_A": {"BiAl₀.₇₅Sc₀.₂₅O₃": 20.9, "LaAl₀.₂₅Sc₀.₇₅O₃": 26.5}, "atoms_held": [1, 3, 6, 8, 11, 14, 17, 20, 23, 26, 29, 31, 34, 36, 39, 42, 45, 48, 51, 53, 56, 59, 63, 66, 70, 73, 76, 79, 82, 85, 89, 92, 95, 98, 102, 105, 108, 111, 115, 118], "structure_before_relaxing_A": {"symbols": ["O", "O", "O", "O", "O", "O", "O", "O", "O", "O", "O", "O", "O", "O", "O", "O", "O", "O", "O", "O", "O", "O", "O", "O", "O", "O", "O", "O", "O", "O", "O", "O", "O", "Al", "Al", "Al", "Al", "Al", "Al", "Al", "Al", "Sc", "Sc", "Sc", "Bi", "Bi", "Bi", "Bi", "Bi", "Bi", "Bi", "Bi", "Bi", "Bi", "Bi", "O", "O", "O", "O", "O", "O", "O", "O", "O", "O", "O", "O", "O", "O", "O", "O", "O", "O", "O", "O", "O", "O", "O", "O", "O", "O", "O", "O", "O", "O", "O", "O", "O", "O", "O", "O", "O", "O", "O", "Al", "Al", "Al", "Sc", "Sc", "Sc", "Sc", "Sc", "Sc", "Sc", "Sc", "Sc", "Sc", "La", "La", "La", "La", "La", "La", "La", "La", "La", "La", "La", "La", "La"], "cell": [[5.524, 0.0, 0.0], [0.0, 5.524, 0.0], [0.177024, 0.083106, 47.369954]], "positions": [[1.415421, 1.584597, 47.043608], [1.264294, 1.500495, 7.280048], [1.290191, 1.499499, 14.886442], [3.993284, 1.196912, 7.914287], [4.019181, 1.195916, 15.520681], [1.733637, 4.409198, 47.062061], [1.58251, 4.325096, 7.298501], [1.608407, 4.3241, 14.904895], [4.3115, 4.021513, 7.93274], [4.337397, 4.020517, 15.539134], [0.421369, 0.134042, 1.866537], [0.447266, 0.133046, 9.472931], [0.473163, 0.13205, 17.079325], [2.339793, 2.831557, 1.791315], [2.36569, 2.830561, 9.397709], [2.391587, 2.829565, 17.004103], [1.04414, 1.587895, 4.043979], [1.070037, 1.586899, 11.650373], [1.095934, 1.585903, 19.256767], [4.000267, 1.08059, 3.455588], [4.026164, 1.079594, 11.061982], [4.052061, 1.078598, 18.668376], [1.54963, 4.442414, 4.150806], [1.575527, 4.441418, 11.7572], [1.601424, 4.440422, 19.363594], [4.505757, 3.935109, 3.562416], [4.531654, 3.934113, 11.16881], [4.557551, 3.933117, 18.775204], [5.128528, 5.388962, 5.739857], [5.154425, 5.387966, 13.346251], [3.210104, 2.691447, 5.815079], [3.236001, 2.690451, 13.421473], [3.261898, 2.689455, 21.027867], [0.0, 0.0, -0.0], [5.549897, 5.523004, 7.606394], [5.575794, 5.522008, 15.212788], [2.787897, 2.761004, 7.606394], [2.813794, 2.760008, 15.212788], [5.536948, 5.523502, 3.803197], [5.562845, 5.522506, 11.409591], [5.588742, 5.52151, 19.015985], [2.774948, 2.761502, 3.803197], [2.800845, 2.760506, 11.409591], [2.826742, 2.75951, 19.015985], [2.875348, 5.346348, 1.810418], [2.901245, 5.345352, 9.416812], [2.927142, 5.344356, 17.023206], [0.032385, 2.456951, 1.920609], [0.058282, 2.455955, 9.527003], [0.084179, 2.454959, 17.133397], [2.674549, 0.176656, 5.795976], [2.700446, 0.17566, 13.40237], [5.517512, 3.066053, 5.685785], [5.543409, 3.065057, 13.292179], [5.569306, 3.064061, 20.898573], [1.241417, 1.481098, 22.626532], [1.273973, 1.507512, 30.765723], [1.306529, 1.533927, 38.904914], [4.142433, 1.174909, 23.279399], [4.174989, 1.201323, 31.41859], [4.207545, 1.227737, 39.557781], [4.063077, 1.171045, 0.327018], [1.54028, 4.356819, 22.625362], [1.572836, 4.383233, 30.764553], [1.605392, 4.409647, 38.903744], [4.441295, 4.05063, 23.27823], [4.473851, 4.077044, 31.417421], [4.506407, 4.103458, 39.556612], [4.361939, 4.046766, 0.325849], [0.523241, 0.097056, 24.897042], [0.555797, 0.123471, 33.036233], [0.588353, 0.149885, 41.175424], [2.41209, 2.866068, 24.97452], [2.444646, 2.892482, 33.113711], [2.477202, 2.918896, 41.252902], [1.16632, 1.706892, 27.391954], [1.198876, 1.733306, 35.531145], [1.231432, 1.75972, 43.670336], [3.930932, 1.085219, 26.642261], [3.963488, 1.111633, 34.781452], [3.996044, 1.138047, 42.920643], [1.784337, 4.472924, 27.401692], [1.816893, 4.499338, 35.540883], [1.849449, 4.525752, 43.680074], [4.548949, 3.85125, 26.651999], [4.581505, 3.877664, 34.79119], [4.614061, 3.904078, 42.930381], [5.159471, 5.434672, 21.00772], [5.192027, 5.461086, 29.146911], [5.224583, 5.487501, 37.286102], [5.257139, 5.513914, 45.425293], [3.303178, 2.692074, 29.069432], [3.335734, 2.718489, 37.208623], [3.36829, 2.744903, 45.347814], [5.603356, 5.527865, 22.952381], [5.635912, 5.554279, 31.091572], [5.668468, 5.580692, 39.230763], [2.841356, 2.765864, 22.952381], [2.873912, 2.792278, 31.091572], [2.906468, 2.818692, 39.230763], [2.762, 2.762, 0.0], [5.619634, 5.541072, 27.021976], [5.65219, 5.567486, 35.161167], [5.684746, 5.5939, 43.300358], [2.857634, 2.779071, 27.021976], [2.89019, 2.805485, 35.161167], [2.922746, 2.831899, 43.300358], [2.895787, 5.380438, 24.933627], [2.928343, 5.406853, 33.072818], [2.960899, 5.433266, 41.212009], [5.571407, 2.60123, 24.928575], [5.603963, 2.627644, 33.067766], [5.636519, 2.654058, 41.206957], [2.786926, 0.151291, 20.971135], [2.819482, 0.177705, 29.110326], [2.852038, 0.204118, 37.249517], [2.884594, 0.230532, 45.388708], [0.143861, 2.956912, 29.115378], [0.176417, 2.983326, 37.254569], [0.208973, 3.00974, 45.39376]]}, "structure_after_relaxing_A": {"symbols": ["O", "O", "O", "O", "O", "O", "O", "O", "O", "O", "O", "O", "O", "O", "O", "O", "O", "O", "O", "O", "O", "O", "O", "O", "O", "O", "O", "O", "O", "O", "O", "O", "O", "Al", "Al", "Al", "Al", "Al", "Al", "Al", "Al", "Sc", "Sc", "Sc", "Bi", "Bi", "Bi", "Bi", "Bi", "Bi", "Bi", "Bi", "Bi", "Bi", "Bi", "O", "O", "O", "O", "O", "O", "O", "O", "O", "O", "O", "O", "O", "O", "O", "O", "O", "O", "O", "O", "O", "O", "O", "O", "O", "O", "O", "O", "O", "O", "O", "O", "O", "O", "O", "O", "O", "O", "O", "Al", "Al", "Al", "Sc", "Sc", "Sc", "Sc", "Sc", "Sc", "Sc", "Sc", "Sc", "Sc", "La", "La", "La", "La", "La", "La", "La", "La", "La", "La", "La", "La", "La"], "cell": [[5.524, 0.0, 0.0], [0.0, 5.524, 0.0], [0.177024, 0.083106, 47.369954]], "positions": [[1.285077, 1.584332, 46.969653], [1.264294, 1.500495, 7.280048], [1.289474, 1.500342, 14.880256], [3.993284, 1.196912, 7.914287], [4.031357, 1.203233, 15.522825], [1.666922, 4.46235, 46.939021], [1.58251, 4.325096, 7.298501], [1.604076, 4.321351, 14.897709], [4.3115, 4.021513, 7.93274], [4.337236, 4.025765, 15.543773], [0.493425, 0.142859, 1.875414], [0.447266, 0.133046, 9.472931], [0.456656, 0.150153, 17.081538], [2.267864, 2.862611, 1.893538], [2.36569, 2.830561, 9.397709], [2.384162, 2.812957, 16.98606], [1.044465, 1.579349, 4.08703], [1.070037, 1.586899, 11.650373], [1.122411, 1.550922, 19.291331], [3.995455, 1.066273, 3.444842], [4.026164, 1.079594, 11.061982], [4.042189, 1.074759, 18.698064], [1.5642, 4.446946, 4.181242], [1.575527, 4.441418, 11.7572], [1.558857, 4.399811, 19.366543], [4.516051, 3.930939, 3.562221], [4.531654, 3.934113, 11.16881], [4.494864, 3.985636, 18.748997], [5.12889, 5.387876, 5.744204], [5.154425, 5.387966, 13.346251], [3.218837, 2.69493, 5.833257], [3.236001, 2.690451, 13.421473], [3.299607, 2.682481, 20.971266], [0.007924, -0.024147, -0.076887], [5.549897, 5.523004, 7.606394], [5.589143, 5.525238, 15.211262], [2.787897, 2.761004, 7.606394], [2.807757, 2.760688, 15.205872], [5.546795, 5.516816, 3.820616], [5.562845, 5.522506, 11.409591], [5.590728, 5.518043, 19.01882], [2.778684, 2.75916, 3.847244], [2.800845, 2.760506, 11.409591], [2.812214, 2.767505, 18.984327], [2.867927, 5.339608, 1.837756], [2.901245, 5.345352, 9.416812], [2.986439, 5.340854, 17.029691], [0.032775, 2.430205, 1.910793], [0.058282, 2.455955, 9.527003], [0.095041, 2.445438, 17.141192], [2.672931, 0.169603, 5.805635], [2.700446, 0.17566, 13.40237], [5.52507, 3.056996, 5.699581], [5.543409, 3.065057, 13.292179], [5.583356, 3.103092, 20.971804], [1.231609, 1.479731, 22.647052], [1.273973, 1.507512, 30.765723], [1.31044, 1.530059, 38.893521], [4.112185, 1.153541, 23.29138], [4.174989, 1.201323, 31.41859], [4.209624, 1.232515, 39.53899], [3.996468, 1.093808, 0.268248], [1.535405, 4.371723, 22.65298], [1.572836, 4.383233, 30.764553], [1.6007, 4.405702, 38.891009], [4.43765, 4.054871, 23.27102], [4.473851, 4.077044, 31.417421], [4.499808, 4.107545, 39.53873], [4.391646, 4.015972, 0.246557], [0.509103, 0.103201, 24.906889], [0.555797, 0.123471, 33.036233], [0.58445, 0.147081, 41.142903], [2.407357, 2.871412, 24.983889], [2.444646, 2.892482, 33.113711], [2.47424, 2.921603, 41.223457], [1.165016, 1.705411, 27.397196], [1.198876, 1.733306, 35.531145], [1.237535, 1.755555, 43.614201], [3.923855, 1.084739, 26.654926], [3.963488, 1.111633, 34.781452], [4.001059, 1.143811, 42.872824], [1.778654, 4.473026, 27.406951], [1.816893, 4.499338, 35.540883], [1.845469, 4.521832, 43.623575], [4.544513, 3.85181, 26.650875], [4.581505, 3.877664, 34.79119], [4.611644, 3.90693, 42.896307], [5.17199, 5.378397, 20.986234], [5.18996, 5.460633, 29.149996], [5.224583, 5.487501, 37.286102], [5.255751, 5.515541, 45.365584], [3.302446, 2.69405, 29.072377], [3.335734, 2.718489, 37.208623], [3.372976, 2.728682, 45.293183], [5.59708, 5.547323, 22.972364], [5.635912, 5.554279, 31.091572], [5.666154, 5.5811, 39.214419], [2.819695, 2.758695, 22.966007], [2.873912, 2.792278, 31.091572], [2.906525, 2.819244, 39.21477], [2.761103, 2.768547, -0.070672], [5.613544, 5.543051, 27.028292], [5.65219, 5.567486, 35.161167], [5.683232, 5.596356, 43.253144], [2.854148, 2.780158, 27.028791], [2.89019, 2.805485, 35.161167], [2.922827, 2.833056, 43.253403], [2.886625, 5.378836, 24.951516], [2.928343, 5.406853, 33.072818], [2.954042, 5.434674, 41.180108], [5.563626, 2.605095, 24.918651], [5.603963, 2.627644, 33.067766], [5.637218, 2.655225, 41.178352], [2.763806, 0.158869, 21.006359], [2.817267, 0.178857, 29.112566], [2.852038, 0.204118, 37.249517], [2.883923, 0.241813, 45.319485], [0.142809, 2.957497, 29.116731], [0.176417, 2.983326, 37.254569], [0.208714, 3.022171, 45.326316]]}}, "run_times": ["r²SCAN relaxation of a strained layer in the DFT code, 4 runs (20 atoms): 44 to 103 s each on 16 vCPUs (AMD EPYC, Intel Xeon).", "r²SCAN bands and permittivity of a strained layer in the DFT code, 2 runs (20 atoms): 112 to 115 s each on 16 vCPUs (AMD EPYC, Intel Xeon).", "r²SCAN, HSE06, dielectric-dependent hybrid and spin–orbit levels of a strained layer in the DFT code, 2 runs (20 atoms): 160 to 298 s each on 16 vCPUs (AMD EPYC, Intel Xeon).", "r²SCAN relaxation of the superlattice (120 atoms): 278 s on 16 vCPUs (Intel Xeon)."]}